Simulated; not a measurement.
{"formula": "BaCrSe2", "space_group": "P4/nmm", "property": "altermagnetism and spin splitting", "method": {"name": "r²SCAN+rVV10", "program": "dft", "known_error": "Its classing of a given order agreed with a second analysis for all 137 antiferromagnets in our tests, so it is as sure as the calculated order and structure."}, "notes": ["The remaining notes are on the crystal's structure and ground state.", "r²SCAN+rVV10 can give a metal moments that are too large, or that the real one lacks, and can choose the wrong order.", "r²SCAN puts the magnetic metals Cr, Fe and Co too low in energy beside many of their compounds, so this crystal's energy above the hull may be too high."], "caution": "The crystal's structure or ground state is in some doubt; see the notes after the results.", "structure": {"origin_choice": 2, "cell": {"a": 4.8, "c": 9.439}, "sites": [["Ba", "2c", 0.25, 0.25, 0.3066], ["Cr", "2c", 0.25, 0.25, 0.912], ["Se", "2a", 0.75, 0.25, 0], ["Se", "2c", 0.25, 0.25, 0.6458]], "relaxed_in": "r²SCAN+rVV10", "starting_structure": "a calculated one from the Open Quantum Materials Database"}, "values": {"is_altermagnet": false, "largest_spin_moment_within_a_sphere_μB": 3.42}, "ground_state": {"method": "r²SCAN+rVV10", "program": "dft", "energy_above_hull_meV_per_atom": 35, "magnetic_order": "antiferromagnetic"}, "notes_on_the_results": {"notes": ["In the calculated order, spins are parallel out to 7.77 Å, and opposed in all of the Cr–Cr pairs at 8.49 Å and in all at 9.44 Å. The real crystal's pattern can be another.", "It isn't an altermagnet, since a translation takes one spin's atoms to the other's, which makes the two spins' bands the same at every k-point. None of the orders that were searched is one.", "The remaining notes are on the crystal's structure and ground state.", "The ground state's bands, in r²SCAN+rVV10, touch or overlap only slightly, and that functional can close a real gap."]}}